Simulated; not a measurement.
{"formula": "C12H10AgN3O5", "space_group": "C2", "property": "refractive index and optical absorption", "method": {"name": "r²SCAN+rVV10 by independent particles, moved to HSE06's gap, without excitons, local fields, phonons or spin–orbit coupling", "program": "dft", "known_error": "In our tests on three crystals of molecules or rare-gas atoms the refractive index was 6 to 9% too high, partly because their relaxed cells are denser than the measured ones."}, "notes": ["Local fields, which are strong in a molecule or a molecular ion, would lower the index most along its bonds, and can halve the birefringence, though they hardly changed a carbonate's.", "The onsets rest on HSE06's gap, which is too narrow in such crystals, and leave out excitons, which lower a real edge and so take back much of that error, or reverse it. In our two tests, that gap lay 0.3 and 0.4 eV above the measured edge of absorption.", "Coordinates of k are in the reciprocal axes of the conventional cell.", "The remaining notes are on the crystal's structure and ground state.", "r²SCAN+rVV10 puts Cu's and Ag's filled d levels too high, so such a compound's gap is typically 0.6 to 1.1 eV too narrow, and can close."], "structure": {"cell": {"a": 22.259, "b": 7.771, "c": 3.545, "beta": 90.96}, "sites": [["Ag", "2a", 0, -0.003, 0], ["C", "4c", 0.0945, 0.2225, 0.4112], ["C", "4c", 0.1248, 0.9396, 0.4023], ["C", "4c", 0.148, 0.2733, 0.5865], ["C", "4c", 0.1552, 0.4568, 0.6763], ["C", "4c", 0.1791, 0.9796, 0.5807], ["C", "4c", 0.1912, 0.1491, 0.6742], ["O", "2a", 0, 0.4556, 0], ["O", "4c", 0.044, 0.6978, 0.8727], ["O", "4c", 0.1963, 0.5147, 0.8687], ["N", "2a", 0, 0.616, 0], ["N", "4c", 0.0828, 0.0586, 0.3191], ["H", "4c", 0.06, 0.3167, 0.3412], ["H", "4c", 0.1137, 0.8092, 0.3187], ["H", "4c", 0.1192, 0.5407, 0.5638], ["H", "4c", 0.211, 0.8783, 0.6451], ["H", "4c", 0.2331, 0.1845, 0.8143]], "relaxed_in": "r²SCAN+rVV10", "starting_structure": "a measured one from the Crystallography Open Database"}, "values": {"refractive_index_at_long_wavelengths": 1.8, "electronic_permittivity": 3.23, "refractive_index_at_589_nm": 1.85, "refractive_index_at_589_nm_by_polarisation": {"at 24° from c": 1.61, "at 25° from a": 1.93, "along b": 1.98}, "birefringence_at_long_wavelengths": 0.334, "birefringence_at_589_nm": 0.368, "abbe_number": 21, "onset_of_direct_absorption_at_1_per_μm_eV": 3.29, "onset_above_band_gap_eV": 0.02, "onset_of_direct_absorption_at_10_per_μm_eV": 4.66, "direct_absorption_at_589_nm_per_μm": 0, "efficiency_of_an_ideal_solar_cell_0.5_μm_thick_by_direct_absorption_percent": 2.1}, "ground_state": {"method": "r²SCAN+rVV10", "program": "dft", "energy_above_hull_meV_per_atom": 408, "magnetic_order": "none"}, "notes_on_the_results": {"notes": ["Every transition is moved up by 1.20 eV, which makes the least direct gap 3.27 eV, as in HSE06. That is also its band gap.", "The transition across r²SCAN+rVV10's least direct gap, at the zone-boundary point k = (0, 0, 0.5), is weak: its Kane energy 2|p|²/m is 0.06 eV, as a mean over polarisations. The first transition at that point whose mean Kane energy is 1 eV or more lies 2.63 eV higher.", "Some polarisation reaches 1 per μm at 3.27 eV, and each has done so by 4.33 eV. But they don't all reach it at once until 4.57 eV.", "Up to 10 eV, the mean ε₂, smoothed by 0.1 eV, has 5 peaks, of which the lowest in energy and the most prominent are 0.37 at 3.7 eV, 2.6 at 4.8 eV, 4.6 at 6.0 eV and 3.9 at 6.9 eV.", "The remaining notes are on the crystal's structure and ground state.", "Its volume ends 5% smaller than in the measured structure from which it began. The calculation leaves out thermal and zero-point expansion."]}, "run_times": {"this_property": ["HSE06 single point with band energies (31 atoms, 35 k-points, bands at 5 k-points): 33 s on 16 vCPUs (AMD EPYC).", "r²SCAN+rVV10 single point with independent-particle optics (31 atoms, 56 k-points, 28-point k-mesh for the optics, 136 bands, k·p interpolation between the k-points): 15 s on 16 vCPUs (AMD EPYC).", "r²SCAN+rVV10 single point with independent-particle optics (31 atoms, 56 k-points, 1 k-point for the optics, 41 empty bands): 24 s on 16 vCPUs (AMD EPYC).", "Together these used 19 vCPU-minutes."]}}